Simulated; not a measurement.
{"step": "cyclo[CH(SiCl2)CHCHCHCH]* → cyclo[CH(SiCl)CHCHCHCH]* + Cl*", "face": "NiSi₂(111)", "about": "Part of a network of reactions for the thermal atomic layer deposition of NiSi2 on itself. The slab was cut from the crystal at rev-vdW-DF2's lattice (a = 5.437 Å), and is 10.9 Å thick, with its lowest 50% of atoms held and Si outermost. In rev-vdW-DF2 it had the lowest surface energy of 18 endings of 9 low-index faces that aren't polar, each in its smallest cell, at chemical potentials midway between those of the film's equilibria with its two neighbouring solids. In rev-vdW-DF2's tests of this slab with Cl, CO and an adatom, a finer k-mesh than the energies' moved an energy of adsorption by up to 0.02 eV (2.5%), a wider cell (where the site was the same) by 0.009 eV (1.1%), and more held layers by 0.01 eV (1.2%), where the percentages are of those energies' mean size.", "method": "Plane-wave PAW DFT in our DFT code. rev-vdW-DF2 made the structures and vibrations, from starts that learned potentials proposed, and r²SCAN+rVV10, optB88-vdW and RPBE are single points on those structures. optB88-vdW is close kin to rev-vdW-DF2, so their agreement shows little, and RPBE has no dispersion, so it binds large fragments too weakly. A star marks what is adsorbed. Each fragment is alone in its cell on a clean face, where a film that grows is crowded and rough. Energies are electronic, with no zero-point energy unless they say so. The slab is Ni36Si72, with its lowest 54 atoms held, in a cell of 1.15 nm² by 27.5 Å, with a dipole correction. Its k-mesh is 2×2 shifted for structures and 3×3 shifted for energies, which are extrapolated from a Gaussian smearing of 0.2 eV. Each energy had a search for lower electronic states. rev-vdW-DF2's also tested for a magnet, and the other methods have spin only where it found one. Wavenumbers are with the slab held still, so by the reduced mass the stretch of a bond to one of its atoms is too low, by up to about half where that atom is much the lighter. Reactants and products are each at their lowest found, and apart, from runs that aren't among those timed here. Atoms count as bonded within 1.22 times the sum of their covalent radii plus 0.1 Å, and hollows of different stacking aren't told apart.", "search": "The learned potential PET-MAD began 18 scans and 40 guesses with the bonds half made, and refined the lowest, which it also tried at 24 other places. Another learned potential climbed from 32 copies of the lowest tops. DFT tried 2 of the lowest paths, and a lower one may exist. Moves between sites and conformers are taken to be faster than the step. One calculator jumped between all these structures, which is the likely cause of any warning on its trajectory's energy.", "known_errors": ["Against 15 barriers of small molecules on Ru, Rh, Ir and NiAl, derived from measurements (three are those of functionals that match molecular beams, one of them RPBE), the mean absolute error was 0.41 eV (46% of the mean size) in rev-vdW-DF2, 0.50 (55%) in r²SCAN+rVV10, 0.35 (39%) in optB88-vdW and 0.16 (18%) in RPBE. On average rev-vdW-DF2 put the 7 from the gas 0.56 eV (77%) too low, the 5 splittings on the surface 0.29 eV (31%) too low and the 3 recombinations 0.28 eV (22%) too high. In rev-vdW-DF2, 29 differences between them of over 0.2 eV (0.87 on average) were 58% off, and 86% had the right sign. So rev-vdW-DF2 missed our pass mark (0.2 eV and 25%, with differences under 50% off and 85% right in sign). RPBE met it. Trends between faces are barely tested. No measured case had a halogen, a precursor or a large ligand, or was on Mo or a silicide.", "A random 162 steps were searched again on PET-MAD alone, about three times as hard and from another seed. In rev-vdW-DF2 its top was over 0.1 eV lower (about 14% of a typical barrier) in 24, and that much higher in 11. Only 10 of the lower ones were converged saddles that lead to the products, and those were at most 0.5 eV lower.", "As a test of the program alone, VASP made r²SCAN+rVV10 single points on the same structures for 1099 steps of smaller fragments without spin. Its barriers differed from our DFT code's by a mean 0.004 eV (0.6% of their mean size), and by at most 0.03."], "outcome": "The top is a saddle that was converged on DFT's forces, with a negative curvature along its mode. DFT relaxations from its two sides gave the structures before and after it. Those could stop at 0.05 eV/Å, so either may be a shelf and no true minimum.", "top_above_the_reactants_eV": {"rev-vdW-DF2": 0.89, "r²SCAN+rVV10": 0.98, "optB88-vdW": 0.96, "RPBE": 0.97, "range": "0.09 eV, 9% of their mean size (0.09 eV without RPBE)"}, "reaction_energy_eV": {"rev-vdW-DF2": 0.15, "r²SCAN+rVV10": 0.18, "optB88-vdW": 0.19, "RPBE": 0.04, "range": "0.15 eV, 107% of their mean size (0.04 eV without RPBE)", "signs": "agree"}, "rates": {"about": "By transition-state theory, at kT/h over the highest in free energy of the top and the two sides, with no tunnelling, diffusion or count of equivalent paths. Where two fragments meet, a constant is per site, and is to be multiplied by both coverages. The adsorbate's atoms vibrate harmonically on a rigid slab, with imaginary modes and those under 50 cm⁻¹ raised to that, which understates the entropy of what is loosely bound.", "°C": [200, 300, 400], "forward": {"rev-vdW-DF2_zero_point_change_to_the_top_eV": -0.03, "rev-vdW-DF2_prefactor_over_the_top_at_300_°C_per_s": "4.1e+12", "log10_rate_constant_per_s": {"rev-vdW-DF2": [3.4, 5.1, 6.2], "r²SCAN+rVV10": [2.4, 4.2, 5.5], "optB88-vdW": [2.7, 4.4, 5.7], "RPBE": [2.5, 4.3, 5.6], "range": [1.0, 0.9, 0.7], "range_without_RPBE": [1.0, 0.9, 0.7]}}, "backward": {"rev-vdW-DF2_zero_point_change_to_the_top_eV": 0.0, "rev-vdW-DF2_prefactor_over_the_top_at_300_°C_per_s": "1.8e+12", "log10_rate_constant_per_s": {"rev-vdW-DF2": [4.4, 5.7, 6.7], "r²SCAN+rVV10": [3.7, 5.2, 6.2], "optB88-vdW": [4.0, 5.5, 6.5], "RPBE": [2.4, 4.1, 5.3], "range": [2.0, 1.6, 1.4], "range_without_RPBE": [0.7, 0.5, 0.5]}}}, "in_rev-vdW-DF2": {"apart": {"cyclo[CH(SiCl2)CHCHCHCH]*": "Si to 1 Si; C to 1 Si (×2)", "Cl*": "Cl to 1 Si", "cyclo[CH(SiCl)CHCHCHCH]*": "Si to 1 Ni and 2 Si; C to 1 Si (×2)"}, "along_the_path": {"before": {"eV_against_the_top_on_the_structures_mesh": -0.88, "parting_Si2–Cl3_Å": 2.09, "bonded": "Si to 1 Si; C to 1 Si (×2)"}, "top": {"eV_against_the_top_on_the_structures_mesh": 0.0, "parting_Si2–Cl3_Å": 2.57, "bonded": "Si to 1 Ni and 1 Si; Cl to 1 Si; C to 1 Si (×2)"}, "after": {"eV_against_the_top_on_the_structures_mesh": -0.51, "parting_Si2–Cl3_Å": 3.84, "bonded": "Si to 1 Ni and 1 Si; Cl to 1 Si; C to 1 Si (×2)"}}, "at_the_top": {"bonds_to_the_slab_Å": {"Si2–Si(s)": [2.27], "Si2–Ni(s)": [2.57], "Cl3–Si(s)": [2.32], "C6–Si(s)": [1.99], "C12–Si(s)": [2.04]}, "own_bonds_Å": {"Cl1–Si2": 2.1, "Si2–Cl3": 2.57, "Si2–C4": 1.9, "C4–C6": 1.54, "C6–C8": 1.49, "C8–C10": 1.35, "C4–C12": 1.58, "C10–C12": 1.49}, "bader_charge_e": -1.4, "bader_charges_e": {"Cl1": -0.73, "Si2": 1.56, "Cl3": -0.65, "C4": -0.65, "C6": -0.53, "C8": -0.05, "C10": -0.05, "C12": -0.49}, "work_function_eV": {"clean": 4.74, "with_it": 4.55}, "d_band_centre_of_the_bonded_atoms_when_clean_eV": -2.67, "largest_move_of_a_slab_atom_Å": 0.27, "wavenumbers_cm-1": "94i 44 76 107 124 132 159 194 225 240 301 344 346 443 480 588 640 729 752 779 896 906 920 964 993 1032 1040 1084 1147 1150 1219 1226 1301 1526 2875 2964 2972 3079 3101", "structure_Å": "Cl1 0.00 0.00 3.24; Si2 -0.29 1.38 1.68; Cl3 -2.79 1.27 2.25; C4 0.25 3.07 2.33; H5 0.23 2.92 3.43; C6 -0.78 4.17 2.01; H7 -1.74 4.05 2.54; C8 -0.03 5.41 2.39; H9 -0.51 6.37 2.58; C10 1.30 5.17 2.45; H11 2.06 5.93 2.66; C12 1.64 3.77 2.06; H13 2.45 3.31 2.65; Ni(s) -1.23 1.74 -0.69; Si(s) 0.75 0.50 -0.15; Si(s) -3.19 0.65 0.05; Si(s) -1.22 4.01 0.07; Si(s) 2.38 3.86 0.17"}}, "run_times": ["a search for a fragment's poses with the learned potential PET-MAD (121 atoms): 1,384 s on 16 vCPUs (AMD EPYC).", "a search for a step's saddles with the learned potential PET-MAD (121 atoms): 1,054 s on 16 vCPUs (AMD EPYC).", "rev-vdW-DF2 search for a saddle and its ends in our DFT code, with the learned potential PET-MAD choosing the steps (121 atoms): 909 s on 16 vCPUs (AMD EPYC).", "rev-vdW-DF2 relaxation of a slab in our DFT code (108 atoms): 33 s on 16 vCPUs (AMD EPYC).", "rev-vdW-DF2 single point on a slab in our DFT code, with a search for lower electronic states, 3 runs (108 to 121 atoms): 26 to 449 s each on 16 vCPUs (AMD EPYC).", "r²SCAN+rVV10 single point on a slab in our DFT code, with a search for lower electronic states, 2 runs (108 to 121 atoms): 128 to 326 s each on 16 vCPUs (AMD EPYC).", "optB88-vdW single point on a slab in our DFT code, with a search for lower electronic states, 2 runs (108 to 121 atoms): 47 to 78 s each on 16 vCPUs (AMD EPYC).", "RPBE single point on a slab in our DFT code, with a search for lower electronic states, 2 runs (108 to 121 atoms): 45 to 71 s each on 16 vCPUs (AMD EPYC).", "searches for saddles and their ends with a learned potential, and not DFT (121 atoms): 21 s on one shared H100.", "rev-vdW-DF2 force constants of an adsorbate by finite differences in our DFT code, 3 runs (121 atoms): 466 to 703 s each on 16 vCPUs (AMD EPYC)."]}